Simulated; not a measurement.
{"formula": "RbAg2PSe4", "space_group": "I-42m", "property": "relaxed structure and formation energy", "method": {"name": "r²SCAN+rVV10", "program": "dft"}, "notes": ["A learned potential took the relaxation's first steps, and DFT finished it. No distortion of lower symmetry was looked for, except any that an order of spins or orbitals brings, so the crystal may be unstable against one.", "The hull is built from a list of measured and predicted phases of these elements, in the same method. Most of those were relaxed by a learned potential and then loosely by DFT, which in a few left the potential's cell as it was.", "In our tests the cohesive energies of 22 transition metals missed by 0.4 eV per atom on average, and a compound carries its elements' errors in proportion.", "The formation energy is relative to bcc Rb, fcc Ag, black P (measured enthalpies usually start from red P or else from white P, which lies higher) and trigonal Se.", "Our list of phases has no other structure of this formula, so none was compared.", "r²SCAN+rVV10 puts Cu's and Ag's filled d levels too high, so such a compound's gap is typically 0.6 to 1.1 eV too narrow, and can close."], "structure": {"cell": {"a": 6.987, "c": 8.528}, "sites": [["Rb", "2a", 0, 0, 0], ["Ag", "4d", 0, 0.5, 0.25], ["P", "2b", 0, 0, 0.5], ["Se", "8i", 0.186, 0.186, 0.3546]], "relaxed_in": "r²SCAN+rVV10", "before_relaxation": {"source": "a calculated one, made by putting other elements into a structure from the Materials Project or the Crystallography Open Database and relaxing it with the learned potential PET-OMat", "space_group": "I-42m", "cell": {"a": 7.025, "c": 9.031}, "sites": [["Rb", "2a", 0, 0, 0], ["Ag", "4d", 0, 0.5, 0.25], ["P", "2b", 0, 0, 0.5], ["Se", "8i", 0.1855, 0.1855, 0.357]]}}, "values": {"formation_energy_eV_per_atom": -0.458, "energy_above_hull_meV_per_atom": 14, "cohesive_energy_eV_per_atom": 3.15, "band_gap_eV": 0.71, "gap_is_direct": false, "least_direct_gap_eV": 1.14, "density_g_per_cm3": 5.17, "volume_Å3_per_atom": 26.02, "magnetic_order": "none", "dimensions_of_bonding": 3, "is_polar": false, "nearest_neighbours_Å": {"P–Se": 2.22, "Ag–Se": 2.7, "Rb–Se": 3.34}, "neighbours": {"Rb": "8 Se (4 at 3.34 and 4 at 3.54 Å) [RbSe₈ triangular dodecahedron]", "Ag": "4 Se at 2.70 Å [AgSe₄, with angles of 96 and 141°]", "P": "4 Se at 2.22 Å", "Se": "1 P at 2.22 Å, 2 Ag at 2.70 Å and 2 Rb at 3.34 and 3.54 Å"}, "lowest_mixture_of_other_formulas": [{"formula": "RbAgPSe3", "space_group": "P2_1/c", "share_of_atoms": 0.75, "formation_energy_eV_per_atom": -0.593, "structure_is_by_analogy": true}, {"formula": "AgSe2", "space_group": "Pa-3", "share_of_atoms": 0.125, "formation_energy_eV_per_atom": -0.088, "structure_is_by_analogy": true}, {"formula": "Ag2Se", "space_group": "P2_12_12_1", "share_of_atoms": 0.125, "formation_energy_eV_per_atom": -0.125, "structure_is_from": "the Materials Project"}], "energy_above_that_mixture_meV_per_atom": 14}, "notes_on_the_results": {"notes": ["Through its 4 Se, Ag shares corners with 4 Ag (Ag–Se–Ag 132°) and 4 P. Through its 4 Se, P shares corners with 8 Ag. That count leaves out Rb.", "No moments survive from a start with parallel spins.", "The band gap is indirect, from the zone-boundary point k = (0, 0, 1) to Γ. The least direct gap lies at the zone-boundary point k = (0, 0, 1). Here k is in the reciprocal axes of the conventional cell."], "on_the_method": {"known_error": "On compounds with a large volume per atom in our tests, it missed measured formation enthalpies by 0.06 eV per atom and volumes by 1.7% on average. Its competing phases and elements may have used any of our builds. Put on one zero, their energies agreed within 0.13 meV per atom in nine of ten, but about one magnetic run in fifty ended in another state."}}, "run_times": {"relaxation_and_ground_state": ["The learned potential PET-MAD, first guess at the structure, which DFT may not use (8 atoms): 18 s on 4 vCPUs (AMD EPYC).", "r²SCAN+rVV10 single point, 3 runs (8 atoms): from 14 s (75 k-points, spin-polarised) to 21 s (192 k-points) on 4 vCPUs (Intel Xeon), summing to 49 s.", "r²SCAN+rVV10 relaxation, 2 runs (8 atoms): 13 s (5×5×5 k-mesh, 2 steps) and 14 s (75 k-points, 5 steps) on 4 vCPUs.", "r²SCAN+rVV10 single point with band energies, 2 runs (8 atoms, 5×5×5 k-mesh): 13 s (bands at 6 k-points) and 18 s (bands at 59 k-points) on 4 vCPUs.", "Together these used 8.3 vCPU-minutes."]}}